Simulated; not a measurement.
{"formula": "Sr2Pb2Cu3CmO8", "space_group": "P2/m", "property": "magnetic ground state among collinear orders", "method": {"name": "r²SCAN+U (U = 3 eV on Cu)", "program": "dft", "known_error": "It can choose the wrong order, or give one to a crystal that really has none, and on three antiferromagnets of divalent Cu in our tests, r²SCAN with a U made the strongest coupling 1.3 to 1.9 times the measured one."}, "notes": ["The moments are spins alone, and a site's is that within a sphere whose radius is about 0.4 of its atom's shortest bond.", "A label such as Cu2 counts that element's sites, in the structure's order.", "The values with spin–orbit coupling rest on a further run, with no atom moved and the spins started along c. All the others leave it out.", "Nearly all the compounds of Cm from which the hull is built are copies of like elements' compounds, so a missing competing phase is likelier than usual.", "The ground state's band edges weren't searched for again with spin–orbit coupling, so its gap with that may be too wide. The ground state's two gaps alone don't show whether spin–orbit coupling has inverted the bands.", "In our tests on ten oxides and oxychlorides of divalent Cu, the gap in r²SCAN with a U missed measured ones by 0.4 eV on average, and was from 1.0 too narrow to 0.4 too wide.", "With spin–orbit coupling a gap in r²SCAN+U is usually too narrow, unless the bands are inverted, so it needn't be nearer the real one than the gap without.", "Where Cu is beyond divalent, the gap and the moments can be false: r²SCAN with a U gave both to LaCuO₃, whose films are paramagnetic metals (Wang et al., arXiv:2504.07369, 2025)."], "caution": "Some of these results are doubtful; see the notes after them.", "values": {"magnetic_order": "antiferromagnetic", "kind_of_order_is_decided_in_this_method": true, "net_moment_μB_per_formula_unit": 0.0, "site_moments_μB": {"Cu2": [0.59, -0.59], "Cm": [6.48, -6.48]}, "with_spin_orbit": {"sizes_of_spin_moments_μB": {"Cu": {"from": 0.0, "to": 0.59}, "Cm": 6.3}}, "without_it_on_the_same_k_points": {"sizes_of_spin_moments_μB": {"Cu": {"from": 0.0, "to": 0.59}, "Cm": 6.48}}, "list_of_orders": [{"order": "the ground state's order (spins opposed in half of the Cm–Cu2 pairs at 3.24 Å, all of the Cu2–Cu2 pairs at 3.50 Å, all at 3.84 Å, all at 3.87 Å and all at 12.33 Å)", "energy_meV_per_magnetic_atom": -109}, {"order": "spins opposed in half of the Cm–Cu2 pairs at 3.24 Å, none of the Cu2–Cu2 pairs at 3.50 Å, all at 3.84 Å, all at 3.87 Å and none at 12.33 Å", "energy_meV_per_magnetic_atom": -107}, {"order": "spins opposed in half of the Cm–Cu2 pairs at 3.24 Å, all of the Cu2–Cu2 pairs at 3.50 Å, none at 3.84 Å, all at 3.87 Å and all at 12.33 Å", "energy_meV_per_magnetic_atom": -56}, {"order": "spins opposed in all of the Cm–Cu2 pairs at 3.24 Å, none of the Cu2–Cu2 pairs at 3.50 Å, none at 3.84 Å, none at 3.87 Å and none at 12.33 Å", "energy_meV_per_magnetic_atom": 0}]}, "structure": {"cell": {"a": 3.866, "b": 3.833, "c": 15.839, "beta": 90.79}, "sites": [["Sr", "2m", 0.0144, 0, 0.722], ["Pb", "2n", 0.4929, 0.5, 0.8883], ["Cu", "1a", 0, 0, 0], ["Cu", "2n", 0.4935, 0.5, 0.3903], ["Cm", "1c", 0, 0, 0.5], ["O", "2m", 0.1001, 0, 0.8849], ["O", "2m", 0.4946, 0, 0.4035], ["O", "2n", 0.0057, 0.5, 0.5973], ["O", "2n", 0.4839, 0.5, 0.2474]], "relaxed_in": "r²SCAN+U (U = 3 eV on Cu)", "starting_structure": "a guess, made by putting other elements into another crystal's structure, with its cell estimated from like compounds, by learned potentials and a fit to DFT's volumes"}, "ground_state": {"method": "r²SCAN+U", "program": "dft", "energy_above_hull_meV_per_atom": 11}, "notes_on_the_results": {"notes": ["By their coarse meshes of k-points, the list's energies can be several meV off.", "The crystal's relaxation began in space group P-1 with 16 atoms in the primitive cell, and ended within 0.03 Å of the higher symmetry of space group P2/m.", "Spins are opposed in half of the Cm–Cu2 pairs at 3.23 Å and in all of the Cu2–Cu2 pairs at 3.48 Å. The pairs that O bridges at over 140° are Cu–O–Cu at 3.83 Å (168°) and 3.87 Å (168°), all opposed.", "This is the lowest state found from 12 collinear starts. The list's distances and energies, per magnetic atom, are from rougher runs with fewer k-points, on the structure relaxed from parallel spins. With the two compared states relaxed and with the full k-points, this state lies 110 meV per magnetic atom below the state that parallel spins led to. Some spins of a parallel start turned over by themselves, so there is no relaxed parallel state to compare with. One of the rougher runs did end with its spins parallel, at +15.9 on the list's scale. The list leaves out further states, from −56 up. In the list, the state at 0 is a metal. The atoms that count as magnetic here are 2/3 of the Cu and all of the Cm.", "The electrons with a U may settle in several states, and this is the lowest that a search found in this cell."]}}